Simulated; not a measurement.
{"formula": "C14H12Cl2N2O", "space_group": "P-1", "property": "effective masses", "method": {"name": "r²SCAN+rVV10 without spin–orbit coupling or phonons, as the bare bands' conductivity masses, averaged over each edge's carriers at 300 K", "program": "The DFT code and BoltzTraP2 26.3.1"}, "notes": ["A carrier's mass is the harmonic mean over directions.", "The distance to the next band is the least at one k-point, among the states within 0.1 eV of the edge.", "A density-of-states mass gives the effective density of states at 300 K, and can lie under the conductivity mass where a band isn't parabolic.", "Values are capped at 50 mₑ. A heavier mass is only rough, and the interpolation's noise can make it far too light.", "Coordinates of k are in the reciprocal axes of the conventional cell.", "The remaining notes are on the crystal's structure and ground state.", "In a crystal of molecules, the gap in r²SCAN+rVV10 was typically 35 to 45% narrower than by G₀W₀ in our tests."], "structure": {"cell": {"a": 7.856, "b": 8.613, "c": 11.106, "alpha": 97.51, "beta": 105.1, "gamma": 112.99}, "sites": [["C", "2i", 0.0484, 0.3792, 0.2189], ["C", "2i", 0.044, 0.2658, 0.6336], ["C", "2i", 0.0588, 0.3251, 0.4285], ["C", "2i", 0.1206, 0.8298, 0.6381], ["C", "2i", 0.13, 0.8879, 0.4335], ["C", "2i", 0.1306, 0.7765, 0.8373], ["C", "2i", 0.1412, 0.4264, 0.3496], ["C", "2i", 0.1375, 0.3688, 0.5642], ["C", "2i", 0.1858, 0.151, 0.9425], ["C", "2i", 0.2116, 0.9371, 0.5655], ["C", "2i", 0.2355, 0.8225, 0.9767], ["C", "2i", 0.2633, 0.6903, 0.034], ["C", "2i", 0.3306, 0.9875, 0.0626], ["C", "2i", 0.4463, 0.2936, 0.1566], ["H", "2i", 0.0472, 0.0326, 0.9041], ["H", "2i", 0.1084, 0.4559, 0.1574], ["H", "2i", 0.0999, 0.3041, 0.7382], ["H", "2i", 0.1605, 0.2629, 0.9733], ["H", "2i", 0.2489, 0.1693, 0.8656], ["H", "2i", 0.2721, 0.4873, 0.6138], ["H", "2i", 0.347, 0.0548, 0.6161], ["H", "2i", 0.352, 0.7392, 0.1388], ["H", "2i", 0.3574, 0.3442, 0.194], ["H", "2i", 0.4305, -0.0012, 0.1552], ["H", "2i", 0.4587, 0.6073, 0.8795], ["H", "2i", 0.5377, 0.2641, 0.2332], ["O", "2i", 0.2026, 0.5353, 0.979], ["N", "2i", 0.2118, 0.878, 0.7679], ["N", "2i", 0.3186, 0.1345, 0.0529], ["Cl", "2i", 0.247, 1.0177, 0.3449], ["Cl", "2i", 0.3621, 0.6137, 0.4197]], "relaxed_in": "r²SCAN+rVV10", "starting_structure": "a measured one from the Crystallography Open Database"}, "values": {"electron_mass_mₑ": 8.0, "electron_masses_by_direction_mₑ": {"at 20° from [1−11]": 6.5, "at 17° from the normal to the ac plane": 8.2, "at 10° from [10−1]": 10}, "electron_density_of_states_mass_mₑ": 4.9, "effective_density_of_conduction_states_at_300_K_per_cm3": 2.7e+20, "conduction_bottom_at": "zone-boundary point k = (0.5, 0, 0)", "distance_to_the_next_conduction_band_eV": 0.02, "hole_mass_mₑ": 15, "hole_masses_by_direction_mₑ": {"at 13° from [111]": 7.0, "at 8° from b": 21, "at 24° from [10−1]": "over 50"}, "hole_density_of_states_mass_mₑ": 8.4, "effective_density_of_valence_states_at_300_K_per_cm3": 6.1e+20, "valence_top_at": "zone-boundary point k = (0, 0, 0.5)", "distance_to_the_next_valence_band_eV": 0.15}, "ground_state": {"method": "r²SCAN+rVV10", "program": "dft", "energy_above_hull_meV_per_atom": 305, "magnetic_order": "none"}, "notes_on_the_results": {"notes": ["Holes, whose edge lies at the zone-boundary point k = (0, 0, 0.5): 7.01 mₑ at 13° from [111], 20.9 at 8° from b and 69 at 24° from [10−1], with a harmonic mean of 14.6. Their density-of-states mass, with all bands and valleys, is 8.38 mₑ. At the edge's own wavevector, the next band lies 0.26 eV lower. Among the states within 0.1 eV of the edge, that vertical distance falls to about 0.15 eV.", "The remaining notes are on the crystal's structure and ground state.", "Its volume ends 6% smaller than in the measured structure from which it began. The calculation leaves out thermal and zero-point expansion."], "on_the_method": {"known_error": "We have no test on crystals of molecules or on bands as narrow as its electrons' and holes', whose masses depend strongly on the functional, and whose real carriers often hop as small polarons."}}, "run_times": {"this_property": ["r²SCAN+rVV10 single point with band energies, 4 runs (62 atoms, 18 k-points): from 18 s (bands at 51 k-points) to 42 s (bands at 274 k-points) on 16 vCPUs (AMD EPYC), summing to 2.2 min.", "BoltzTraP2, band interpolation and Boltzmann transport (62 atoms, 4 bands, 285 irreducible k-points): 3 s on 4 vCPUs (AMD EPYC).", "Together these used 35 vCPU-minutes."]}}